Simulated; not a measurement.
{"formula": "Li2O", "space_group": "Fm-3m", "property": "an insulator's gap by self-consistent GW, with excitons in the screening", "method": {"name": "QSGW with the vertex, starting from the crystal as relaxed in r²SCAN", "program": "VASP 6.6.1; our DFT code", "as_run": ["QSGW with the vertex, by VASP on top of our DFT code's G₀W₀, on the structure that r²SCAN relaxed in our DFT code, without spin–orbit coupling or phonons. Starting from HSE06, the levels and orbitals are iterated in both G and the screening, first plainly and then with the attraction between electrons and holes in the screening."], "by_quantity": ["band gap, least direct gap: QSGW with the vertex"], "in_general": "Quasiparticle self-consistent GW, with a vertex that adds the attraction between electrons and holes to its screening, and so removes most of plain QSGW's excess. A like method missed measured gaps by 0.3 eV on average over 101 crystals (Großmann and colleagues, 2025). Spin–orbit coupling and phonons, which both narrow gaps, are left out. Our DFT code calculates the first step and VASP the further cycles. Our own scripts extrapolate the first step in plane waves and k-points, add the cycles' change, corrected for their coarse mesh, and interpolate onto denser bands.", "caveats": ["The vertex's step is from 64 k-points, with 4 filled bands and 31 empty ones. The numerical error is about ±0.22 eV, its largest part from the vertex's bands and cycles."]}, "notes": ["QSGW with the vertex, by VASP on top of our DFT code's G₀W₀, on the structure that r²SCAN relaxed in our DFT code, without spin–orbit coupling or phonons. Starting from HSE06, the levels and orbitals are iterated in both G and the screening, first plainly and then with the attraction between electrons and holes in the screening.", "The attraction between electrons and holes makes the electrons screen more strongly, and that is what narrows the gap."], "structure": {"cell": {"a": 4.573}, "sites": [["Li", "8c", 0.25, 0.25, 0.25], ["O", "4a", 0, 0, 0]], "relaxed_in": "r²SCAN", "starting_structure": "a measured one from the Crystallography Open Database"}, "values": {"band_gap_by_QSGW_with_the_vertex_in_eV": 9.12, "least_direct_gap_by_QSGW_with_the_vertex_in_eV": 9.56}, "notes_on_the_results": {"notes": ["Band gap by QSGW with the vertex: 9.12 eV, indirect, from Γ to X. The least direct gap is 9.56 eV, at Γ.", "Between the two edge states HSE06 gives a gap of 6.65 eV, one step of GW from it gives 8.64, QSGW gives 10.14 and QSGW with the vertex gives 9.12."], "on_the_method": {"uncertainty_of_the_calculation": {"band gap": "0.22 eV"}}}, "run_times": {"this_calculation": ["Our DFT code, G₀W₀@HSE06 quasiparticle energies with their ground state, 2 runs (3 atoms, 60 bands, 100 eV screening cutoff): 28 s (128 k-points) and 2.2 min (8×8×8 k-mesh) on 4 vCPUs (Intel Xeon).", "Our DFT code, G₀W₀@r²SCAN quasiparticle energies with their ground state, 4 runs (3 atoms, 16 k-points): from 3 s (60 bands, 100 eV screening cutoff) to 60 s (804 bands, 600 eV screening cutoff) on 4 vCPUs (Intel Xeon), summing to 88 s.", "Our DFT code, r²SCAN single point with band energies (3 atoms, 7×7×7 k-mesh, bands at 25 k-points): 2 s on 4 vCPUs (Intel Xeon)."]}}